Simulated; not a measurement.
{"formula": "W2FePt", "space_group": "P4/mmm", "property": "magnetic ground state among collinear orders", "method": {"name": "r²SCAN", "program": "dft", "known_error": "On metals of V to Ni other than oxides and halides in our tests, it told rightly whether a magnet has a net moment or is an antiferromagnet in 82 of 96, made strong magnets' net moments 14% too large on average, and gave moments to 13 of 22 that have no magnetic order. Its competing phases and elements may have used any of our builds. Put on one zero, their energies agreed within 0.13 meV per atom in nine of ten, but about one magnetic run in fifty ended in another state."}, "notes": ["The moments are spins alone, and a site's is that within a sphere whose radius is about 0.4 of its atom's shortest bond.", "The values with spin–orbit coupling rest on a further run, with no atom moved and the spins started along c. All the others leave it out.", "r²SCAN puts the magnetic metals Cr, Fe and Co too low in energy beside many of their compounds, so one that has been made can seem unstable, most of all where that element is among its competing phases.", "Plain r²SCAN's moments in the antiferromagnetic metals that we tested were about right where the measured ones are large, but 1 to 2 μB too high where those are about 2 μB or less. Plain r²SCAN also gives moments, small or large, to many metals that have no magnetic order."], "caution": "Some of these results are doubtful; see the notes after them.", "values": {"magnetic_order": "antiferromagnetic", "kind_of_order_is_decided_in_this_method": true, "net_moment_μB_per_formula_unit": 0.0, "site_moments_μB": {"Fe": [2.45, -2.45]}, "with_spin_orbit": {"sizes_of_spin_moments_μB": {"Fe": 2.45}}, "without_it_on_the_same_k_points": {"sizes_of_spin_moments_μB": {"Fe": 2.46}}, "list_of_orders": [{"order": "the ground state's order (spins opposed in none of the Fe–Fe pairs at 3.82 Å and all at 3.99 Å)", "energy_meV_per_magnetic_atom": -29}, {"order": "spins opposed in 1/4 of the Fe–Fe pairs at 3.82 Å and all at 3.99 Å", "energy_meV_per_magnetic_atom": -15.3}, {"order": "spins opposed in none of the Fe–Fe pairs at 3.82 Å and half at 3.99 Å", "energy_meV_per_magnetic_atom": -11.4}, {"order": "spins opposed in half of the Fe–Fe pairs at 3.82 Å and all at 3.99 Å", "energy_meV_per_magnetic_atom": -2.4}, {"order": "parallel spins", "energy_meV_per_magnetic_atom": 0}, {"order": "spins opposed in all of the Fe–Fe pairs at 3.82 Å and all at 3.99 Å", "energy_meV_per_magnetic_atom": 120}]}, "structure": {"cell": {"a": 3.775, "c": 4.087}, "sites": [["W", "2e", 0, 0.5, 0.5], ["Fe", "1a", 0, 0, 0], ["Pt", "1c", 0.5, 0.5, 0]], "relaxed_in": "r²SCAN", "starting_structure": "a calculated one from the Alexandria database"}, "ground_state": {"method": "r²SCAN", "program": "dft", "energy_above_hull_meV_per_atom": 190}, "notes_on_the_results": {"notes": ["By their coarse meshes of k-points, the list's energies can be several meV off.", "Spins are parallel out to 3.78 Å, and opposed in all of the Fe–Fe pairs at 4.09 Å and in none at 5.34 Å. The spins form alternating (001) layers, 4.1 Å apart.", "This is the lowest state found from nine collinear starts. The list's distances and energies, per Fe, are from rougher runs with fewer k-points, on the structure relaxed from parallel spins. With the two compared states relaxed and with the full k-points, this state lies 64 meV per Fe below parallel spins. The list leaves out further states, from +34 up.", "This order ends lower than in the list, after a relaxation that strains the crystal by up to 2.5%."]}}